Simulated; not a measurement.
{"formula": "Ca3Pd3Ga8", "space_group": "Immm", "property": "relaxed structure and formation energy", "method": {"name": "r²SCAN", "program": "dft", "known_error": "On alloys and other crystals with few anions or none in our tests, it missed measured formation enthalpies by 0.05 eV per atom and volumes by 1.5% on average. Its competing phases and elements may have used any of our builds. Put on one zero, their energies agreed within 0.13 meV per atom in nine of ten, but about one magnetic run in fifty ended in another state."}, "notes": ["A learned potential took the relaxation's first steps, and DFT finished it. No distortion of lower symmetry was looked for, except any that an order of spins or orbitals brings, so the crystal may be unstable against one.", "The hull is built from a list of measured and predicted phases of these elements, in the same method. Most of those were relaxed by a learned potential and then loosely by DFT, which in a few left the potential's cell as it was.", "In our tests the cohesive energies of 22 transition metals missed by 0.4 eV per atom on average, and a compound carries its elements' errors in proportion.", "The states at the Fermi level are averaged over about 0.1 eV.", "A label such as Ca1 counts that element's sites, in the structure's order.", "The formation energy is relative to fcc Ca, fcc Pd (ferromagnetic in r²SCAN, unlike the real metal; the moments lower that metal by about 10 meV per Pd atom) and α-Ga.", "Our list of phases has no other structure of this formula, so none was compared."], "structure": {"cell": {"a": 4.245, "b": 9.799, "c": 12.519}, "sites": [["Ca", "2a", 0, 0, 0], ["Ca", "4i", 0, 0, 0.3225], ["Pd", "2d", 0.5, 0, 0.5], ["Pd", "4h", 0, 0.2299, 0.5], ["Ga", "8l", 0, 0.2815, 0.1232], ["Ga", "8l", 0, 0.364, 0.3248]], "relaxed_in": "r²SCAN", "before_relaxation": {"source": "a calculated one from the Alexandria database", "space_group": "Immm", "cell": {"a": 4.286, "b": 9.892, "c": 12.649}, "sites": [["Ca", "2a", 0, 0, 0], ["Ca", "4i", 0, 0, 0.3228], ["Pd", "2d", 0.5, 0, 0.5], ["Pd", "4h", 0, 0.2307, 0.5], ["Ga", "8l", 0, 0.2822, 0.123], ["Ga", "8l", 0, 0.3651, 0.3248]]}}, "values": {"formation_energy_eV_per_atom": -0.655, "energy_above_hull_meV_per_atom": 16, "cohesive_energy_eV_per_atom": 3.6, "band_gap_eV": 0.0, "states_at_fermi_level_per_eV_per_atom": 0.28, "unenhanced_sommerfeld_coefficient_mJ_per_K2_per_mol_of_atoms": 0.67, "density_g_per_cm3": 6.36, "volume_Å3_per_atom": 18.6, "magnetic_order": "none", "dimensions_of_bonding": 3, "is_polar": false, "nearest_neighbours_Å": {"Pd–Ga": 2.56, "Ca–Pd": 3.07, "Ca–Ga": 3.09}, "neighbours": {"Ca1": "12 Ga (4 at 3.16 and 8 at 3.33 Å) and 4 Pd at 3.39 Å", "Ca2": "4 Pd (2 at 3.07 and 2 at 3.16 Å) and 10 Ga (4 at 3.09, 4 at 3.11 and 2 at 3.57 Å)", "Pd1": "4 Ga at 2.64 Å, 4 Ca at 3.07 Å and 4 Pd at 3.10 Å [distorted cuboctahedron]", "Pd2": "6 Ga (2 at 2.56 and 4 at 2.63 Å), 2 Pd at 3.10 Å and 4 Ca (2 at 3.16 and 2 at 3.39 Å)", "Ga1": "3 Pd (2 at 2.63 and 1 at 2.64 Å), 3 Ga (2 at 2.64 and 1 at 2.65 Å) and 3 Ca (2 at 3.09 and 1 at 3.16 Å) [1 more Ga at 3.09 Å]", "Ga2": "1 Pd at 2.56 Å, 4 Ga (2 at 2.64, 1 at 2.65 and 1 at 2.66 Å) and 5 Ca (2 at 3.11, 2 at 3.33 and 1 at 3.57 Å)"}, "lowest_mixture_of_other_formulas": [{"formula": "CaPdGa3", "space_group": "Cmcm", "share_of_atoms": 0.536, "formation_energy_eV_per_atom": -0.653, "structure_is_by_analogy": true}, {"formula": "Ca2Pd3Ga5", "space_group": "Ibam", "share_of_atoms": 0.357, "formation_energy_eV_per_atom": -0.718, "structure_is_from": "OQMD"}, {"formula": "CaGa2", "space_group": "P6_3/mmc", "share_of_atoms": 0.107, "formation_energy_eV_per_atom": -0.601, "structure_is_from": "the Materials Project"}], "energy_above_that_mixture_meV_per_atom": 16}, "notes_on_the_results": {"notes": ["The relaxed crystal is itself among the listed phases, one from Alexandria.", "No lower state came from starting with parallel or opposed spins.", "Its electrons could fill whole bands, but these overlap the next by at least 1.35 eV."]}, "run_times": {"relaxation_and_ground_state": ["The learned potential PET-MAD, first guess at the structure, which DFT may not use (14 atoms): 16 s on 4 vCPUs (Intel Xeon).", "r²SCAN single point, 4 runs (14 atoms): from 12 s (135 k-points, light settings) to 16 s (40 k-points, spin-polarised) on 4 vCPUs (AMD EPYC), summing to 53 s.", "r²SCAN single point, 8 runs: from 7 s (14 atoms, 135 k-points, spin-polarised, light settings) to 28 s (28 atoms, 72 k-points, spin-polarised, light settings) on 16 vCPUs (AMD EPYC), summing to 2.2 min.", "r²SCAN relaxation (14 atoms, 135 k-points, 6 steps): 10 s on 16 vCPUs (AMD EPYC).", "r²SCAN single point with band energies (14 atoms, 160 k-points, bands at 166 k-points): 23 s on 16 vCPUs (AMD EPYC).", "Together these used 49 vCPU-minutes."]}}